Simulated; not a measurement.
{"formula": "HfSnSe4", "space_group": "C2/m", "property": "lattice thermal conductivity", "of": {"temperature_K": 300}, "method": {"name": "the phonons' Boltzmann equation with three-phonon, four-phonon and isotope scattering but none by electrons, and wave-like tunnelling between branches, on forces from r²SCAN+rVV10", "program": "The DFT code, phono3py 4.13 and FourPhonon 1.3, with our own scripts for the force constants", "known_error": "In our test on six metals, against the lattice's part in published calculations that have the electrons' scattering, three came within 15% and three were about 2 to 4 times too high, and four carbides and nitrides that we checked for their high values were 4 to 9 times too high."}, "notes": ["The crystal is taken as perfectly ordered, and any mixing of its elements on one kind of site, as in a solid solution, would usually lower the conductivity, and greatly if their masses differ widely.", "The conductivity is a mean over directions, for the perfect lattice as it is at 0 K, whether or not that survives to this temperature.", "The force constants were fitted to the forces in 244 randomly displaced supercells, without the long-range forces of Born charges, which need a gap.", "Across weak bonds the value is the least sure: in three layered crystals, other random supercells moved it by 11 to 24%, and the ratio of the best direction to the worst by up to 37%.", "The strongest bonds set the cubic forces' share, which says little of a loosely held atom.", "The carriers' medians are weighted by the heat that each mode carries, and that of the free path needn't be the product of the other two. These medians follow whichever modes still carry the heat, so more scattering can raise them.", "The carriers' speed along a direction is only its part that way, and the figures that name no direction are of the mean.", "Branches are counted from the lowest at each wavevector.", "The phonons' mesh has 2,090 wavevectors, and a listed mode's share of the heat is that of all its equivalent wavevectors together. The modes nearest Γ also stand for the longer waves that the mesh misses, so their shares, and those of the lowest frequencies, depend on the mesh.", "Tunnelling between branches is in the conductivity, and is left out of the shares of the heat and of the medians.", "An element's sites are numbered in the order in which the structure lists them.", "The heat capacity and the diffusivity too are the vibrations' alone.", "The supercells' electrons are smeared by 0.2 eV, which weakens any anomaly that comes from the Fermi surface.", "Wavevectors q are in the reciprocal axes of the conventional cell.", "The values leave out spin–orbit coupling."], "caution": "Some of these results are doubtful; see the notes after them.", "values": {"conductivity_W_per_m_K": 2.9, "conductivity_by_axis_W_per_m_K": {"a": 1.0, "b": 4.9, "c": 2.8}, "principal_conductivities_W_per_m_K": [0.99, 2.8, 4.9], "isotopically_pure_conductivity_W_per_m_K": 2.9, "conductivity_in_100_nm_grains_W_per_m_K": 1.8, "conductivity_by_axis_within_one_100_nm_grain_W_per_m_K": {"a": 0.58, "b": 3.2, "c": 1.8}, "frequency_below_which_heat_is_carried_in_100_nm_grains_cm-1": {"50%": 40, "90%": 106}, "percent_of_heat_by_the_lowest_three_branches_in_100_nm_grains": 58, "lattice_thermal_diffusivity_mm2_per_s": 1.9, "isochoric_heat_capacity_MJ_per_m3_K": 1.51, "heat_carriers": {"median_free_path_nm": 46, "median_speed_km_per_s": 2.0, "median_lifetime_ps": 23, "percent_of_heat_capacity_that_carries_half_the_heat": 0.96}, "heat_carriers_along_the_best_direction": {"median_speed_km_per_s": 1.9, "median_lifetime_ps": 14, "percent_of_heat_capacity_that_carries_half_the_heat": 0.84}, "heat_carriers_along_the_worst_direction": {"median_speed_km_per_s": 1.2, "median_lifetime_ps": 53, "percent_of_heat_capacity_that_carries_half_the_heat": 0.15}, "frequency_below_which_heat_is_carried_cm-1": {"50%": 27, "90%": 83}, "percent_of_heat_by_frequency_cm-1": {"0 to 20": 29, "20 to 40": 37, "40 to 60": 14, "60 to 80": 10, "80 to 100": 3, "100 to 120": 2, "120 to 140": 2, "over 140": 4}, "percent_of_heat_by_branch": {"1": 20, "2": 25, "3": 26, "4": 12, "5": 7, "6": 3, "7 to 18": 6}, "modes_that_carry_the_most_heat": [{"branch": 3, "at": "q = (1/5, 1/19, 0)", "equivalent_wavevectors": 4, "frequency_cm-1": 21, "speed_km_per_s": 3.8, "lifetime_ps": 95, "percent_of_heat": 4.1}, {"branch": 3, "at": "q = (0, 1/19, 0)", "equivalent_wavevectors": 2, "frequency_cm-1": 20, "speed_km_per_s": 4.1, "lifetime_ps": 120, "percent_of_heat": 3.2}, {"branch": 3, "at": "q = (0, 0, 1/11)", "equivalent_wavevectors": 2, "frequency_cm-1": 18, "speed_km_per_s": 3.9, "lifetime_ps": 91, "percent_of_heat": 2.1}, {"branch": 2, "at": "q = (0, 1/19, 0)", "equivalent_wavevectors": 2, "frequency_cm-1": 11, "speed_km_per_s": 2.3, "lifetime_ps": 230, "percent_of_heat": 1.9}, {"branch": 3, "at": "q = (1/5, 0, −1/11)", "equivalent_wavevectors": 2, "frequency_cm-1": 19, "speed_km_per_s": 3.6, "lifetime_ps": 71, "percent_of_heat": 1.6}, {"branch": 2, "at": "q = (0, 0, 1/11)", "equivalent_wavevectors": 2, "frequency_cm-1": 10, "speed_km_per_s": 2.2, "lifetime_ps": 190, "percent_of_heat": 1.4}, {"branch": 3, "at": "q = (1/5, 1/19, −1/11)", "equivalent_wavevectors": 4, "frequency_cm-1": 26, "speed_km_per_s": 3.7, "lifetime_ps": 36, "percent_of_heat": 1.4}, {"branch": 3, "at": "q = (1/5, 0, 0)", "equivalent_wavevectors": 2, "frequency_cm-1": 12, "speed_km_per_s": 2.2, "lifetime_ps": 150, "percent_of_heat": 1.4}], "heat_capacity_weighted_anharmonic_linewidth_percent_of_frequency": 4.2, "cubic_forces_at_classical_thermal_displacements_percent_of_harmonic": 19, "four_phonon_percent_of_heat_carrying_phonons_scattering": 11, "tunnelling_percent_of_conductivity": 4}, "structure": {"cell": {"a": 12.733, "b": 3.778, "c": 6.645, "beta": 98.77}, "sites": [["Hf", "2a", 0, 0, 0], ["Sn", "2d", 0, 0.5, 0.5], ["Se", "4i", 0.1245, 0, 0.3702], ["Se", "4i", 0.3756, 0, 0.1219]], "relaxed_in": "r²SCAN+rVV10", "starting_structure": "a calculated one from the Alexandria database"}, "ground_state": {"method": "r²SCAN+rVV10", "program": "dft", "energy_above_hull_meV_per_atom": 60, "magnetic_order": "none"}, "notes_on_the_results": {"notes": ["The direction of the lowest principal value lies 1° from the normal to b and c.", "In r²SCAN+rVV10 the crystal has no gap, or one of under 0.1 eV. Heat that electrons carry, which is most of a good metal's, is left out, and so is their scattering of phonons. In our test, InAs, InSb and black phosphorus, whose calculated gaps are under 0.1 eV, came within 13% of their measured conductivities. Cu, TiC and θ-TaN came within 15% of the lattice's part in published calculations that have that scattering, but W was 4 times as high. Al was about 2 to 3.5 times as high as published even without it. TiN, HfN, TaC and NbC, which were checked for their high values, were 4 to 9 times as high as published lattice parts.", "The conductivity would be 16% higher without four-phonon scattering, and 2% lower in the relaxation-time approximation.", "Our own correction for the longest sound waves, which phono3py's mesh samples poorly, gives 10% of the conductivity.", "The grains' walls are taken to scatter every phonon. The conductivity in grains includes 0.12 W/(m K) of tunnelling, which was calculated again with the walls' scattering added to the modes' widths. The values by axis within one grain include tunnelling.", "Tunnelling isn't calculated again for the mean values without four-phonon scattering and with one isotope of each element, but is held at 0.12 W/(m K).", "By the fitted force constants, the lowest optical mode at Γ is 42 cm⁻¹, with 39% of its kinetic energy on Sn, 39% on Hf and 22% on Se (15% on Se1); and the lowest mode of the waves that double the cell, at the zone-boundary point q = (1, 0, 0), is 17 cm⁻¹, moving the atoms mostly along b, with 48% of its kinetic energy on Se (26% on Se2 and 22% on Se1), 34% on Hf and 17% on Sn. Under 40 cm⁻¹ the fit can be off by tens of cm⁻¹, and can hide a weak instability. A mode can be low because its atoms are heavy, so these shares needn't show which atom is held most loosely.", "At 300 K its phonons are strongly damped. Heat then also shifts their frequencies, which is left out, and can change the value by a third or more.", "A separate calculation of its harmonic spectrum, by frozen waves, found no imaginary mode at its own wavevectors.", "The remaining notes are on the crystal's structure and ground state.", "The ground state's bands, in r²SCAN+rVV10, touch or overlap only slightly, and that functional can close a real gap."]}, "run_times": {"this_property": ["Drawing of randomly displaced supercells: 2 s on 4 vCPUs (Intel Xeon).", "r²SCAN+rVV10 single point, 248 runs: from 8 s (18 atoms, 36 k-points) to 41 s (30 atoms, 42 k-points) on 16 vCPUs, summing to 75 min.", "phono3py and FourPhonon, phonon Boltzmann transport with three-phonon scattering and randomly sampled four-phonon processes, after a fit of force constants to given forces (6 atoms, 2,090 three-phonon q-points): 5.5 min on 16 vCPUs (Intel Xeon).", "Together these used 21 vCPU-hours."]}}